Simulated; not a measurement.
{"formula": "LiGa3I4", "space_group": "I4/mmm", "property": "Bader charges", "method": {"name": "r²SCAN+rVV10, with Bader's analysis of the density", "program": "our DFT code", "known_error": "In our tests on over 100 crystals, our DFT code's and VASP's mean charges of an element differed by 0.01 e in the median, and by about 0.3 e at most, in perchlorates, where our DFT code's match a calculation with all the electrons."}, "notes": ["A Bader charge is not an oxidation state: in a salt it's usually smaller, and in an alloy it also counts how the atoms share the space.", "Our own script averages the atoms' charges, and gives any maximum of the density on a bond between two like atoms of a non-metal or metalloid to those atoms.", "The values leave out spin–orbit coupling.", "The remaining notes are on the crystal's structure and ground state.", "The gap of a halide in r²SCAN+rVV10 is typically 25 to 35% too narrow, by our tests."], "structure": {"cell": {"a": 6.417, "c": 12.709}, "sites": [["Li", "2a", 0, 0, 0], ["Ga", "2b", 0, 0, 0.5], ["Ga", "4d", 0, 0.5, 0.25], ["I", "4c", 0, 0.5, 0], ["I", "4e", 0, 0, 0.2341]], "relaxed_in": "r²SCAN+rVV10", "starting_structure": "a calculated one from the Alexandria database"}, "values": {"mean_charges_e": {"Li": 0.92, "Ga": 0.54, "I": -0.64}, "mean_basin_volumes_Å3": {"Li": 4.7, "Ga": 23.6, "I": 46.5}}, "ground_state": {"method": "r²SCAN+rVV10", "program": "our DFT code", "energy_above_hull_meV_per_atom": 117, "magnetic_order": "none"}, "run_times": {"this_property": ["Our DFT code, r²SCAN+rVV10 single point with Bader charges (8 atoms, 147 k-points): 23 s on 4 vCPUs (Intel Xeon)."]}}